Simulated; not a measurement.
{"formula": "Co5Ir2", "space_group": "C2/m", "property": "electric field gradients and quadrupole couplings", "method": {"name": "r²SCAN", "program": "dft", "known_error": "These runs use the DFT code's usual PAW data, as the ground state did."}, "notes": ["The gradients are for atoms at rest. Vzz is the tensor's principal value of largest size. A coupling is the size of eQVzz/h, for the isotope's tabulated quadrupole moment Q (Stone, IAEA, INDC(NDS)-0833, 2021). A site's number counts its element's sites in the structure's order.", "Spin–orbit coupling is left out, which can move the gradients at and beside Ir. In our tests it moved some heavy elements' by next to nothing, and Bi's in Bi₂Se₃ by over half.", "The gradients are those of the magnetic state, whose order, uneven filling of the orbitals or slight distortion can give a site a gradient or an asymmetry that the structure's symmetry forbids. Where it makes a site's atoms differ, the largest is given. An NQR line leaves out the hyperfine field of that order, which would split it.", "The remaining notes are on the crystal's structure and ground state.", "r²SCAN puts the magnetic metals Cr, Fe and Co too low in energy beside many of their compounds, so one that has been made can seem unstable, most of all where that element is among its competing phases.", "The magnetic orders were compared without spin–orbit coupling, which is strong on Ir, and can change which is lowest.", "r²SCAN can give a metal moments that are too large, or that the real one lacks, and can choose the wrong order."], "caution": "Some of these results are doubtful; see the notes after them.", "values": {"sites": {"Co1": {"Vzz_1e21_V_per_m2": -0.83, "asymmetry": 0.75, "isotope": "59Co", "quadrupole_coupling_size_MHz": 8.38, "highest_NQR_line_MHz": 1.69}, "Co2": {"Vzz_1e21_V_per_m2": -1.26, "asymmetry": 0.38, "isotope": "59Co", "quadrupole_coupling_size_MHz": 12.8, "highest_NQR_line_MHz": 2.71}, "Co3": {"Vzz_1e21_V_per_m2": 0.51, "asymmetry": 0.61, "isotope": "59Co", "quadrupole_coupling_size_MHz": 5.13, "highest_NQR_line_MHz": 1.06}, "Ir": {"Vzz_1e21_V_per_m2": -4.02, "asymmetry": 0.29, "Vzz_axis": "along its bonds to Co and Ir", "isotope": "191Ir", "quadrupole_coupling_size_MHz": 79.3, "highest_NQR_line_MHz": 40.2}}}, "structure": {"cell": {"a": 8.148, "b": 3.639, "c": 5.798, "beta": 98.09}, "sites": [["Co", "2a", 0, 0, 0], ["Co", "4i", 0.1444, 0, 0.4261], ["Co", "4i", 0.2852, 0, 0.8583], ["Ir", "4i", 0.4267, 0, 0.2807]], "relaxed_in": "r²SCAN", "starting_structure": "a calculated one from the Alexandria database"}, "ground_state": {"method": "r²SCAN", "program": "dft", "energy_above_hull_meV_per_atom": 36, "magnetic_order": "ferromagnetic"}, "notes_on_the_results": {"notes": ["By Löwdin's projections in the DFT code, Ir's d orbitals hold 8.14 electrons, and dxy + dx²−y² − (dxz + dyz)/2 − dz² is +0.04, with z along the axis of Vzz. These counts move charge from anions to cations, so they compare only between sites with like neighbours, and to about 0.03 electron. A positive imbalance makes Vzz more positive, but uneven p orbitals, which aren't counted, often outweigh it.", "The gradient at Ir is less sure than the known error says.", "At Co1, Co2 and Co3, a coarser mesh of k-points may change the gradient by up to a quarter, or by 0.04 × 10²¹ V/m² where it is small."]}, "run_times": {"this_property": ["r²SCAN single point with electric field gradients (7 atoms, 4,732 k-points, spin-polarised): 90 s on 16 vCPUs (Intel Xeon).", "r²SCAN single point with electric field gradients on a coarser k-mesh as a check (7 atoms, 2,304 k-points, spin-polarised): 2.3 min on 16 vCPUs (Intel Xeon).", "r²SCAN single point (7 atoms, 1,080 k-points, spin-polarised): 60 s on 16 vCPUs (AMD EPYC).", "Together these used 77 vCPU-minutes."]}}